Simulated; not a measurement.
{"formula": "BaNdCuO2(BO3)", "space_group": "P4bm", "property": "Bader charges", "method": {"name": "r²SCAN+U (U = 3 eV on Cu), with Bader's analysis of the density", "program": "our DFT code", "known_error": "In our tests on ten compounds of lanthanides with 4f in the core, our DFT code's charge on the lanthanide was 0.03 to 0.08 e higher than VASP's, and no other element's differed by more."}, "notes": ["Sites are numbered by element in the order of the structure's list, and are given only where an element's atoms differ by 0.05 e or more.", "A Bader charge is not an oxidation state: in a salt it's usually smaller, and in an alloy it also counts how the atoms share the space.", "Our own script averages the atoms' charges, and gives any maximum of the density on a bond between two like atoms of a non-metal or metalloid to those atoms.", "The remaining notes are on the crystal's structure and ground state.", "Nd is calculated as trivalent, with its 4f electrons held in the core, so their moment and levels are left out. Its PAW file is pslibrary's, regenerated with an added f projector that was set by agreement with VASP.", "In our tests on ten oxides and oxychlorides of divalent Cu, the gap in r²SCAN with a U missed measured ones by 0.4 eV on average, and was from 1.0 too narrow to 0.4 too wide.", "r²SCAN+U can choose the wrong magnetic order, or give one to a crystal that really has none."], "structure": {"cell": {"a": 5.532, "c": 7.476}, "sites": [["Ba", "2a", 0, 0, 0], ["Nd", "2a", 0, 0, 0.4934], ["Cu", "2b", 0.5, 0, 0.2686], ["B", "2b", 0.5, 0, 0.7601], ["O", "2b", 0.5, 0, 0.9454], ["O", "4c", 0.1549, 0.6549, 0.6718], ["O", "4c", 0.2526, 0.7526, 0.2877]], "relaxed_in": "r²SCAN+U (U = 3 eV on Cu)", "starting_structure": "a calculated one from the Materials Project"}, "values": {"mean_charges_e": {"Ba": 1.59, "Nd": 2.24, "Cu": 1.13, "B": 2.4, "O": -1.47}, "charges_of_unlike_sites_e": {"O1": -1.59, "O2": -1.58, "O3": -1.3}, "mean_basin_volumes_Å3": {"Ba": 22.2, "Nd": 15.6, "Cu": 9.8, "B": 1.4, "O": 13.1}}, "ground_state": {"method": "r²SCAN+U", "program": "our DFT code", "energy_above_hull_meV_per_atom": 0, "magnetic_order_without_4f_moments": "antiferromagnetic"}, "run_times": {"this_property": ["Our DFT code, r²SCAN+U single point with Bader charges (18 atoms, 245 k-points, spin-polarised): 61 s on 16 vCPUs (AMD EPYC)."]}}